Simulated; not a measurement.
{"formula": "NaMgNpBr6", "space_group": "P-31c", "property": "relaxed structure and formation energy", "method": {"name": "r²SCAN+rVV10", "program": "dft", "known_error": "On compounds of Pa to Cm in our tests, with or without rVV10, it missed over 50 measured formation enthalpies by 0.07 to 0.08 eV per atom and 147 volumes by 2.2% on average."}, "notes": ["A learned potential took the relaxation's first steps, and DFT finished it. No distortion of lower symmetry was looked for, except any that an order of spins or orbitals brings, so the crystal may be unstable against one.", "The values with spin–orbit coupling rest on a further run, with no atom moved and the spins started along c. All the others leave it out. With Pa to Cm we haven't tested the coupling's effect on the formation energy against measurement, and it can differ much between functionals and between programs.", "The hull is built from a list of measured and predicted phases of these elements, in the same method. Most of those were relaxed by a learned potential and then loosely by DFT, which in a few left the potential's cell as it was.", "In our tests the cohesive energies of Th to Cm missed by up to 1 eV per atom.", "The formation energy is relative to bcc Na, hcp Mg, α-Np and solid Br₂.", "Our list of phases has no other structure of this formula, so none was compared.", "A partly filled 5f shell has several states in r²SCAN, and a calculation can end in one that is up to 0.1 eV per atom above the lowest, with another gap and another ranking of the magnetic orders.", "The moments on neptunium are the spins alone, without the orbital moment, which opposes the spin and is usually as large or larger. The real moments on neptunium, and their order, may be quite different, or they may vanish.", "Neptunium has no stable isotope, so this crystal is radioactive.", "With spin–orbit coupling a gap in r²SCAN+rVV10 is usually too narrow, so it needn't be nearer the real one than the gap without.", "r²SCAN+rVV10 can choose the wrong magnetic order, or give one to a crystal that really has none."], "caution": "Some of these results are doubtful; see the notes after them.", "values": {"formation_energy_eV_per_atom": -1.782, "energy_above_hull_meV_per_atom": 55, "cohesive_energy_eV_per_atom": 3.64, "band_gap_eV": 1.95, "gap_is_direct": false, "least_direct_gap_eV": 1.99, "density_g_per_cm3": 4.57, "volume_Å3_per_atom": 30.82, "magnetic_order": "ferromagnetic", "kind_of_order_is_decided_in_this_method": false, "net_moment_μB_per_formula_unit": 4.0, "formation_energy_with_spin_orbit_eV_per_atom": -1.753, "band_gap_with_spin_orbit_eV": 1.79, "dimensions_of_bonding": 3, "is_polar": false, "nearest_neighbours_Å": {"Mg–Br": 2.68, "Np–Br": 2.9, "Na–Br": 2.97}, "neighbours": {"Na": "6 Br at 2.97 Å [NaBr₆ octahedron]", "Mg": "6 Br at 2.68 Å [MgBr₆ octahedron]", "Np": "6 Br at 2.90 Å [NpBr₆ octahedron, angles 81 to 94°]", "Br": "1 Mg at 2.68 Å, 1 Np at 2.90 Å and 1 Na at 2.97 Å"}, "lowest_mixture_of_other_formulas": [{"formula": "NpBr3", "space_group": "P6_3/m", "share_of_atoms": 0.444, "formation_energy_eV_per_atom": -1.952, "structure_is_from": "the Materials Project"}, {"formula": "MgBr2", "space_group": "P-3m1", "share_of_atoms": 0.333, "formation_energy_eV_per_atom": -1.71, "structure_is_from": "the Materials Project"}, {"formula": "NaBr", "space_group": "Fm-3m", "share_of_atoms": 0.222, "formation_energy_eV_per_atom": -1.8, "structure_is_from": "the Materials Project"}], "energy_above_that_mixture_meV_per_atom": 55}, "structure": {"cell": {"a": 7.106, "c": 12.683}, "sites": [["Na", "2b", 0, 0, 0], ["Mg", "2c", "1/3", "2/3", 0.25], ["Np", "2d", "2/3", "1/3", 0.25], ["Br", "12i", 0.0244, 0.3609, 0.1281]], "relaxed_in": "r²SCAN+rVV10", "before_relaxation": {"source": "a calculated one from the Alexandria database", "space_group": "P-31c", "cell": {"a": 7.183, "c": 13.297}, "sites": [["Na", "2b", 0, 0, 0], ["Mg", "2c", "1/3", "2/3", 0.25], ["Np", "2d", "2/3", "1/3", 0.25], ["Br", "12i", 0.0204, 0.3645, 0.132]]}}, "notes_on_the_results": {"notes": ["Through its 6 Br, Na shares corners with 6 Mg and 6 Np. Through its 6 Br, Mg shares edges with 3 Np, and corners with 6 Na. Through its 6 Br, Np shares edges with 3 Mg, and corners with 6 Na.", "The magnetic order is undecided, since the lowest states are too close to rank with confidence. The spins lie 7.1 Å or more apart and hardly couple, so they would be paramagnetic at all but the lowest temperatures.", "The band gap is indirect, from Γ to a point near k = (0.67, −0.33, 0.47). Both edges of the gap belong to the majority spin. The least direct gap within one spin lies at Γ. r²SCAN puts the filled 5f levels of neptunium too high and the empty ones too low, so the real gap may be much wider than r²SCAN's, as it was by 1.5 to 2 eV in our tests of three dioxides. Here k is in the reciprocal axes of the conventional cell."]}, "run_times": {"relaxation_and_ground_state": ["The learned potential PET-OMat, first guess at the structure, which DFT may not use (18 atoms): 13 s on 4 vCPUs (Intel Xeon).", "r²SCAN+rVV10 single point, 7 runs (spin-polarised): from 19 s (36 atoms, 9 k-points, light settings) to 67 s (18 atoms, 75 k-points) on 16 vCPUs, summing to 4.3 min.", "r²SCAN+rVV10 single point, 4 runs (18 atoms, spin-polarised, light settings): from 46 s (32 k-points) to 65 s (12 k-points) on 4 vCPUs (Intel Xeon), summing to 3.9 min.", "r²SCAN+rVV10 relaxation (18 atoms, 32 k-points, spin-polarised, 6 steps): 2.1 min on 16 vCPUs (Intel Xeon).", "r²SCAN+rVV10 single point with band energies, 3 runs (18 atoms, spin-polarised): from 33 s (12 k-points, bands at 12 k-points) to 57 s (75 k-points, bands at 10 k-points) on 16 vCPUs (Intel Xeon), summing to 2.4 min.", "r²SCAN+rVV10+SOC single point with band energies, 2 runs (18 atoms, 12 k-points): 4.4 min (bands at 12 k-points) and 11 min (with a search for the band edges over many further k-points) on 16 vCPUs (Intel Xeon).", "Together these used 6.8 vCPU-hours."]}}